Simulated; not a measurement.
{"formula": "In4SbTe3", "space_group": "I4/mmm", "property": "relaxed structure and formation energy", "method": {"name": "r²SCAN+rVV10", "program": "dft", "known_error": "On compounds with a large volume per atom in our tests, it missed measured formation enthalpies by 0.06 eV per atom and volumes by 1.7% on average. Its competing phases and elements may have used one too. Put on one zero, their energies agreed within 0.13 meV per atom in nine of ten, but about one magnetic run in fifty ended in another state."}, "notes": ["A learned potential took the relaxation's first steps, and DFT finished it. No distortion of lower symmetry was looked for, except any that an order of spins or orbitals brings, so the crystal may be unstable against one.", "The values with spin–orbit coupling rest on a further run, with no atom moved. All the others leave it out.", "The hull is built from a list of measured and predicted phases of these elements, in the same method. Most of those were relaxed by a learned potential and then loosely by DFT, which in a few left the potential's cell as it was.", "The states at the Fermi level are averaged over about 0.1 eV.", "A label such as In1 counts that element's sites, in the structure's order.", "The formation energy is relative to fcc In, rhombohedral Sb and trigonal Te.", "Our list of phases has no other structure of this formula, so none was compared.", "The relaxed crystal is itself among the listed phases, one from the Materials Project."], "values": {"formation_energy_eV_per_atom": -0.337, "energy_above_hull_meV_per_atom": 42, "cohesive_energy_eV_per_atom": 2.95, "band_gap_eV": 0.0, "states_at_fermi_level_per_eV_per_atom": 0.33, "unenhanced_sommerfeld_coefficient_mJ_per_K2_per_mol_of_atoms": 0.78, "density_g_per_cm3": 6.89, "volume_Å3_per_atom": 29.04, "magnetic_order": "none", "formation_energy_with_spin_orbit_eV_per_atom": -0.333, "band_gap_with_spin_orbit_eV": 0.0, "states_at_fermi_level_with_spin_orbit_per_eV_per_atom": 0.34, "dimensions_of_bonding": 3, "is_polar": false, "nearest_neighbours_Å": {"In–Sb": 3.02, "In–Te": 3.07}, "neighbours": {"In1": "2 Sb at 3.07 Å and 4 Te (2 at 3.07 and 2 at 3.08 Å) [InTe₄, flat, with angles of 90 and 180°]", "In2": "1 Sb at 3.02 Å and 5 Te (4 at 3.07 and 1 at 3.14 Å)", "Sb": "6 In (2 at 3.02 and 4 at 3.07 Å) [octahedron]", "Te1": "6 In (4 at 3.07 and 2 at 3.14 Å)", "Te2": "6 In (4 at 3.07 and 2 at 3.08 Å)"}, "lowest_mixture_of_other_formulas": [{"formula": "InTe", "space_group": "R3m", "share_of_atoms": 0.75, "formation_energy_eV_per_atom": -0.439, "structure_is_by_analogy": true}, {"formula": "InSb", "space_group": "F-43m", "share_of_atoms": 0.25, "formation_energy_eV_per_atom": -0.201, "structure_is_from": "the Materials Project"}], "energy_above_that_mixture_meV_per_atom": 42}, "structure": {"cell": {"a": 6.142, "c": 12.314}, "sites": [["In", "4c", 0, 0.5, 0], ["In", "4e", 0, 0, 0.2454], ["Sb", "2a", 0, 0, 0], ["Te", "2b", 0, 0, 0.5], ["Te", "4d", 0, 0.5, 0.25]], "relaxed_in": "r²SCAN+rVV10", "before_relaxation": {"source": "a calculated one from the Materials Project", "space_group": "I4/mmm", "cell": {"a": 6.278, "c": 12.367}, "sites": [["In", "4c", 0, 0.5, 0], ["In", "4e", 0, 0, 0.2477], ["Sb", "2a", 0, 0, 0], ["Te", "2b", 0, 0, 0.5], ["Te", "4d", 0, 0.5, 0.25]]}}, "notes_on_the_results": {"notes": ["No moments survive from a start with parallel spins."]}, "run_times": {"relaxation_and_ground_state": ["The learned potential PET-MAD, first guess at the structure, which DFT may not use (8 atoms): 17 s on 4 vCPUs (AMD EPYC).", "r²SCAN+rVV10 single point, 4 runs (8 atoms): from 10 s (36 k-points, spin-polarised) to 17 s (392 k-points) on 4 vCPUs (AMD EPYC), summing to 53 s.", "r²SCAN+rVV10 relaxation, 2 runs (8 atoms): 6 s (392 k-points, 4 steps) and 9 s (144 k-points, 5 steps) on 16 vCPUs (AMD EPYC).", "r²SCAN+rVV10 single point with band energies (8 atoms, 200 k-points, bands at 112 k-points): 9 s on 16 vCPUs (AMD EPYC).", "r²SCAN+rVV10 single point with density of states (8 atoms, 75 k-points, 600-point k-mesh for the density of states): 15 s on 4 vCPUs (AMD EPYC).", "r²SCAN+rVV10+SOC single point with density of states (8 atoms, 75 k-points, 600-point k-mesh for the density of states): 13 s on 16 vCPUs (AMD EPYC).", "Together these used 16 vCPU-minutes."]}}